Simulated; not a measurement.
{"formula": "Ba2Au3Ga", "space_group": "Pmm2", "property": "optical response and colour of a metal", "method": {"name": "r²SCAN", "program": "dft", "known_error": "In our tests on 21 metals, its reflectance near 633 nm missed the measured one by 4 percentage points in the median, but by 19 to 28 in copper, TiN and AuAl₂, and in an earlier test by 38 in VN."}, "notes": ["The spectrum is that of independent particles, without local fields or spin–orbit coupling. The free electrons' damping isn't calculated, but taken as 0.1 eV. The transitions between bands are smeared by 0.1 eV, and their lifetimes, which would smooth peaks and dips, are left out.", "A reflectance is a flat surface's at normal incidence, and the colour is that of its mirror reflection in daylight. They and ε are means over polarisations. The film is free-standing and has that mean ε, and the sunlight is AM1.5G. The sphere is far smaller than the wavelength, and a value for a range is a mean over photon energy.", "r²SCAN puts the filled d bands of Au too high, so any transitions from them begin too low, in a true metal by some tenths of an eV.", "The lowest plasmon is taken as the first energy at which ε₁ rises through zero with an ε₂ under 2, or under 5 if that zero is sharp. The strongest peak of energy loss can lie far higher."], "values": {"unscreened_plasma_energy_of_free_electrons_eV": 3.77, "least_unscreened_plasma_energy_over_polarisations_eV": 3.26, "polarisation_of_plasmon_and_onset": "along c", "lowest_plasmon_eV": 7.63, "interband_onset_eV": null, "reflectance_percent": {"450 nm": 46, "550 nm": 45, "633 nm": 50, "650 nm": 53}, "permittivity_at_633_nm": {"ε1": -5.2, "ε2": 9.3}, "interband_ε2": {"0.5 eV": 64, "0.75 eV": 37, "1 eV": 24, "1.25 eV": 23, "1.5 eV": 17, "2 eV": 8.8, "3 eV": 5.0, "5 eV": 6.5}, "plasmonic_quality_−ε1/ε2_at_633_nm": 0.57, "colour_CIELAB": {"L*": 73, "a*": 4, "b*": -1, "C*": 4}, "sunlight_absorbed_by_an_opaque_piece_percent": 43, "daylight_through_a_10_nm_film_percent": 44, "width_of_hyperbolic_range_eV": 0.0, "absorption_of_a_small_sphere_in_water_um2_per_um3": {"400 to 700 nm": 29, "700 to 1350 nm": 9.6}, "mean_interband_ε2_from_800_to_2500_nm": 30}, "structure": {"cell": {"a": 4.363, "b": 4.736, "c": 8.179}, "sites": [["Ba", "1a", 0, 0, 0], ["Ba", "1b", 0, 0.5, 0.4793], ["Au", "1c", 0.5, 0, 0.3292], ["Au", "1c", 0.5, 0, 0.678], ["Au", "1d", 0.5, 0.5, 0.129], ["Ga", "1d", 0.5, 0.5, 0.8088]], "relaxed_in": "r²SCAN", "starting_structure": "a calculated one from the Alexandria database"}, "ground_state": {"method": "r²SCAN", "program": "dft", "energy_above_hull_meV_per_atom": 28, "magnetic_order": "none"}, "notes_on_the_results": {"notes": ["The free electrons' plasma energy is 3.77 eV (3.3 along a, 3.7 along b and 4.3 along c). The plasmon is given for light polarised along c, where the crystal conducts best. That polarisation's ε₁ first rises through zero at 3.45 eV, but with an ε₂ of 4.2 that is too damped to count as a plasmon. With such a loss a zero counts only if its width is under a fifth of its energy, and this one's width is 1.66 eV. The lowest zero that is sharp, or has little loss, is the plasmon at 7.63 eV. By axis, the lowest plasmons are: none under 8 eV (a zero at 1.96 eV is too damped) along a, 7.60 eV (a zero at 3.60 eV is too damped) along b and 7.63 eV (a zero at 3.45 eV is too damped) along c.", "Up to 8 eV, the mean ε₂ of the transitions between bands has a local peak of 6.6 at 5.0 eV. For light polarised along c, the ε₂ of the transitions between bands is already over 1 at 0.3 eV, the lowest energy that is looked at, so no onset is given. A clear window, in which it stays under 1 just above the plasmon, is looked for only where the plasmon lies under 5 eV.", "At 633 nm, by axis, ε is −0.05 + 3.8i along a, −8.4 + 14i along b and −7.3 + 10i along c. Depending on the polarisation, it reflects 27% along a, 63% along b and 61% along c, a contrast of 35 points by the unrounded values.", "Between 0.5 and 5 eV, a small sphere of it in water absorbs with its most prominent peak at 3.16 eV, where its cross-section for each volume is 59 μm² per μm³ and ε is −2.4 + 3.8i for the polarisation that absorbs most. The sphere's plasmon needs ε₁ near −3.5 and a small ε₂.", "From 1.97 eV to 3.59 eV, ε₁ is negative for one polarisation and positive for another, and that is the widest of several such stretches. But to count as hyperbolic it has to be larger in size than ε₂ in both, and no such range is 0.05 eV wide. Within that stretch it comes nearest at 2.28 eV, where ε is 2.6 + 4.1i along a, −6.3 + 10i along b and −4.5 + 9.8i along c."]}, "run_times": {"this_property": ["r²SCAN single point with independent-particle optics (6 atoms, 392 k-points, 196-point k-mesh for the optics, 104 bands, k·p interpolation between the k-points): 87 s on 4 vCPUs (AMD EPYC)."]}}